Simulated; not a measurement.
{"reaction": "Zr(CF3)Cl3 → ZrCl3 + CF3", "what": "Loss of CF3 from trichloro(trifluoromethyl)zirconium as a radical, in the gas", "ligands": {"CF3": "trifluoromethyl"}, "about": "Each species is calculated as one uncharged molecule in vacuum, in its lowest form found, whatever its form in a real solid, liquid or vapour. Molecules are chosen to fill series, and some have never been made.", "series": ["Loss of CF3 from M(CF3)Cl3 as a radical, in the gas", "Loss of X from ZrCl3X as a radical, in the gas", "Loss of CF3 from Zr(CF3)Z3 as a radical, in the gas"], "method": {"program": "The DFT code, in Gaussian basis sets, with all electrons and scalar relativity (X2C).", "structures": "Shapes, conformers and spins were searched with the learned potential OrbMol-v2. The lowest few of each spin were then relaxed in PBE0-D3(BJ), which also gave the harmonic vibrations. That used x2c-TZVPPall on C and H, and the energies' basis on other atoms.", "energies": "Single points on those structures, each with a search for lower electronic states, in x2c-TZVPPall (quadruple zeta from K on) with added diffuse functions, and with no counterpoise correction. Open shells are unrestricted, and so is a singlet where that lowers it. Each species has the spin that is lowest in ωB97M-V, which is the main method. ωB97M(2) is a double hybrid. Its second-order term can fail badly for a partly filled d shell, above all in the first row.", "CCSD(T)": "On restricted Hartree–Fock orbitals, in x2c-TZVPPall, plus MP2's change on going to x2c-QZVPPall with added diffuse functions. Hf to Hg instead have cc-pwCVTZ-PP and cc-pwCVQZ-PP, with core potentials. The valence is correlated, with any shells just under it, and the rest is frozen. It isn't extrapolated to a complete basis.", "thermal_terms": "An ideal gas at 1 bar, of rigid rotors with PBE0-D3(BJ)'s unscaled harmonic vibrations. The entropy of modes under about 100 cm⁻¹ is damped by Grimme's formula. Only one conformer counts, so entropies and free energies of floppy molecules are rough. All the methods share these terms, and the spin–orbit shift.", "charges_and_bond_orders": "Intrinsic charges and spin populations come from the DFT code's own form of intrinsic atomic orbitals, and bond orders are Wiberg–Mayer indices in similar orbitals.", "spin_orbit_coupling": "Its shift is that of self-consistent two-component PBE0, in a triple-zeta basis with spin–orbit core potentials on heavy atoms. A light degenerate radical has its first-order lowering instead, and a free F, Cl or Br atom has its hydride's shift plus that lowering (an atom's from the DFT code's built-in PBE atom)."}, "check_against_measurements": "This reaction counts as unchecked, as the check had too few cases like it. On 30 measured transition metals' bond enthalpies (nearly all to F, Cl or methyl, and none of them to Zr or Hf), ωB97M-V is off by a mean of 18 kJ/mol (4.8%), and passes the marks that were set beforehand.", "check_of_the_search": "Of 139 random reactions that were searched again, with 2.5 times the effort and other random starts, 0 of 263 species and 2 of 32 saddles came out over 4 kJ/mol lower. The largest fall in a barrier was 41 kJ/mol (13%). The reaction enthalpies moved by a mean of 0.1 kJ/mol (0.04%). That leaves out 1 whose repeat hadn't ended.", "products_less_reactants": {"enthalpy_at_298_K_kJ_per_mol": {"ωB97M-V": 271.6, "PBE0-D3(BJ)": 255.3, "r²SCAN-D4": 255.5, "ωB97M(2)": 267.7, "CCSD(T)": 267.7}, "agreement": "The 5 values agree on its sign. They span 16 kJ/mol, or 6% of ωB97M-V's.", "its_parts_kJ_per_mol": {"ωB97M-V electronic energy": 275.5, "spin–orbit shift": -0.1, "PBE0-D3(BJ) zero-point energy": -2.4, "heating to 298 K": -1.4}, "PBE0-D3(BJ)_entropy_at_298_K_J_per_mol_K": 168, "ωB97M-V_Gibbs_energy_at_1_bar_kJ_per_mol": {"298 K": 221, "500 K": 185, "700 K": 149}, "D3(BJ)_dispersion's_part_of_PBE0's_value_kJ_per_mol": 9.3}, "the_broken_bond_in_PBE0-D3(BJ)": {"ligand": "CF3", "distances_Å": {"Zr–C": 2.289}, "bond_order": 0.73, "relaxed_force_constant_N_per_m": 175, "ligand's_intrinsic_charge_e": -0.37, "ligand's_Bader_charge_e": -0.57, "electronic_energy_to_part_the_unrelaxed_fragments_kJ_per_mol": 295, "their_relaxation_afterwards_kJ_per_mol": {"the rest": -14, "the ligand": -22}}, "ceilings_on_the_rate": {"method": "A rough ceiling, as no path was searched: the equilibrium constant, times the rate at which the two products would rejoin if every collision of hard spheres 5 Å across did so, and at most kT/h. A barrier to rejoining, a change of spin or the need to line up makes the real rate lower, perhaps by powers of ten. It's the forward rate alone, in the high-pressure limit, so a small molecule at a reactor's pressure can be far slower, and a surface far faster. The rates aren't checked against measurements, and an error of 10 kJ/mol changes one 8-fold at 300 °C. The methods share their entropies, whose error can be tenfold too, and isn't in the spread.", "200 °C": {"log10_of_the_rate_per_s": {"ωB97M-V": -11.2, "PBE0-D3(BJ)": -9.4, "r²SCAN-D4": -9.5, "ωB97M(2)": -10.8, "CCSD(T)": -10.8}, "spread_across_methods_in_powers_of_ten": 1.8, "in_ωB97M-V": {"set_by": "the products' parting", "ΔH_kJ_per_mol": 269, "log10_of_the_prefactor_of_exp(−ΔH/RT)_per_s": 18.4}}, "300 °C": {"log10_of_the_rate_per_s": {"ωB97M-V": -6.0, "PBE0-D3(BJ)": -4.5, "r²SCAN-D4": -4.5, "ωB97M(2)": -5.6, "CCSD(T)": -5.6}, "spread_across_methods_in_powers_of_ten": 1.5, "in_ωB97M-V": {"set_by": "the products' parting", "ΔH_kJ_per_mol": 267, "log10_of_the_prefactor_of_exp(−ΔH/RT)_per_s": 18.3}}, "400 °C": {"log10_of_the_rate_per_s": {"ωB97M-V": -2.3, "PBE0-D3(BJ)": -1.0, "r²SCAN-D4": -1.1, "ωB97M(2)": -2.0, "CCSD(T)": -2.0}, "spread_across_methods_in_powers_of_ten": 1.3, "in_ωB97M-V": {"set_by": "the products' parting", "ΔH_kJ_per_mol": 265, "log10_of_the_prefactor_of_exp(−ΔH/RT)_per_s": 18.3}}}, "species": [{"species": "Zr(CF3)Cl3", "name": "trichloro(trifluoromethyl)zirconium", "formula": "CCl3F3Zr", "spin": "singlet", "starts_relaxed": {"by the learned potential": 16, "by DFT, until clearly higher": 3}, "in_PBE0-D3(BJ)": {"bonds_to_the_centre": [{"ligand": "CF3", "count": 1, "distances_Å": {"Zr–C": 2.289}, "bond_order": 0.73, "relaxed_force_constant_N_per_m": 175, "ligand's_intrinsic_charge_e": -0.37}, {"ligand": "Cl", "count": 3, "distances_Å": {"Zr–Cl": 2.31}, "bond_order": 1.09, "relaxed_force_constant_N_per_m": 253, "ligand's_intrinsic_charge_e": -0.3}], "angles_degrees": {"C–Zr–Cl": [106], "Cl–Zr–Cl": [113]}, "centre's_charge_e": {"intrinsic": 1.28, "Bader": 2.33}, "dipole_moment_D": 1.82, "highest_filled_level_eV": -8.95, "orbital_gap_eV": 5.84, "zero_point_energy_kJ_per_mol": 43.2, "entropy_at_298_K_J_per_mol_K": 438, "strongest_harmonic_infrared_bands_[cm⁻¹,km/mol]": [[250, 38], [391, 31], [437, 233], [1086, 424], [1176, 259]], "atoms_Å": "Zr 0.000 0.000 0.000; F -2.502 -0.145 1.761; C -1.493 0.732 1.573; F -0.910 0.918 2.777; F -2.059 1.909 1.228; Cl 1.616 1.644 -0.148; Cl 0.826 -2.001 0.804; Cl -1.209 -0.247 -1.953"}}, {"species": "ZrCl3", "name": "zirconium trichloride", "formula": "Cl3Zr", "spin": "doublet", "⟨S²⟩_in_ωB97M-V": 0.751, "starts_relaxed": {"by the learned potential": 16, "by DFT, until clearly higher": 5}, "in_PBE0-D3(BJ)": {"bonds_to_the_centre": [{"ligand": "Cl", "count": 3, "distances_Å": {"Zr–Cl": 2.327}, "bond_order": 1.03, "relaxed_force_constant_N_per_m": 235, "ligand's_intrinsic_charge_e": -0.36}], "angles_degrees": {"Cl–Zr–Cl": [120]}, "centre's_charge_e": {"intrinsic": 1.07, "Bader": 1.92}, "centre's_intrinsic_spin_population": 1.05, "dipole_moment_D": 0.0, "highest_filled_level_eV": -6.25, "orbital_gap_eV": 3.61, "zero_point_energy_kJ_per_mol": 8.6, "entropy_at_298_K_J_per_mol_K": 342, "strongest_harmonic_infrared_bands_[cm⁻¹,km/mol]": [[423, 245]], "atoms_Å": "Zr 0.000 0.000 0.000; Cl 0.529 -2.262 0.126; Cl -2.108 0.664 -0.728; Cl 1.581 1.598 0.600"}}, {"species": "CF3", "name": "trifluoromethyl radical", "formula": "CF3", "smiles": "F[C](F)F", "spin": "doublet", "⟨S²⟩_in_ωB97M-V": 0.752}], "run_times": ["search over shapes, conformers and spins, with the learned potential OrbMol-v2, 3 runs (4 to 8 atoms): 11 to 38 s each on 4 vCPUs (AMD EPYC).", "PBE0-D3(BJ) relaxations and vibrations, in the DFT code, 3 runs (4 to 8 atoms): 25 to 822 s each on 4 vCPUs (AMD EPYC).", "single points in four functionals, with PBE0's charges and bond orders, in the DFT code, 3 runs (4 to 8 atoms): 10 to 138 s each on 4 vCPUs (AMD EPYC).", "PBE0 single points without and with spin–orbit coupling, in the DFT code, 3 runs (4 to 8 atoms): 5 to 27 s each on 4 vCPUs (AMD EPYC).", "CCSD(T) in a triple-zeta basis, and MP2 in a quadruple-zeta one, in the DFT code (8 atoms): 151 s on 16 vCPUs (AMD EPYC).", "CCSD(T) in a triple-zeta basis, and MP2 in a quadruple-zeta one, in the DFT code (4 atoms): 82 s on 8 vCPUs (AMD EPYC).", "CCSD(T) in a triple-zeta basis, and MP2 in a quadruple-zeta one, in the DFT code (4 atoms): 17 s on 4 vCPUs (AMD EPYC).", "PBE0-D3(BJ) single points of the two unrelaxed fragments, in the DFT code (4 atoms): 16 s on 4 vCPUs (AMD EPYC)."]}